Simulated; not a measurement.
{"formula": "SrCaGa4", "space_group": "Imm2", "property": "relaxed structure and formation energy", "method": {"name": "r²SCAN", "program": "dft", "known_error": "On alloys and other crystals with few anions or none in our tests, it missed measured formation enthalpies by 0.05 eV per atom and volumes by 1.5% on average. Its competing phases and elements may have used any of our builds. Put on one zero, their energies agreed within 0.13 meV per atom in nine of ten, but about one magnetic run in fifty ended in another state."}, "notes": ["A learned potential took the relaxation's first steps, and DFT finished it. No distortion of lower symmetry was looked for, except any that an order of spins or orbitals brings, so the crystal may be unstable against one.", "The hull is built from a list of measured and predicted phases of these elements, in the same method. Most of those were relaxed by a learned potential and then loosely by DFT, which in a few left the potential's cell as it was.", "The states at the Fermi level are averaged over about 0.1 eV.", "A label such as Ga1 counts that element's sites, in the structure's order.", "The formation energy is relative to fcc Sr (ferromagnetic in r²SCAN, unlike the real metal; the moments lower that metal by about 8 meV per Sr atom), fcc Ca and α-Ga.", "Our list of phases has no other structure of this formula, so none was compared."], "structure": {"cell": {"a": 4.622, "b": 7.594, "c": 7.6}, "sites": [["Sr", "2a", 0, 0, 0], ["Ca", "2b", 0, 0.5, 0.0906], ["Ga", "4d", 0, 0.1839, 0.3951], ["Ga", "4d", 0, 0.318, 0.7154]], "relaxed_in": "r²SCAN", "before_relaxation": {"source": "a calculated one from the Alexandria database", "space_group": "Imm2", "cell": {"a": 4.635, "b": 7.632, "c": 7.756}, "sites": [["Sr", "2a", 0, 0, 0], ["Ca", "2b", 0, 0.5, 0.0904], ["Ga", "4d", 0, 0.1863, 0.3923], ["Ga", "4d", 0, 0.3149, 0.7144]]}}, "values": {"formation_energy_eV_per_atom": -0.559, "energy_above_hull_meV_per_atom": 43, "cohesive_energy_eV_per_atom": 3.1, "band_gap_eV": 0.0, "states_at_fermi_level_per_eV_per_atom": 0.17, "unenhanced_sommerfeld_coefficient_mJ_per_K2_per_mol_of_atoms": 0.4, "density_g_per_cm3": 5.06, "volume_Å3_per_atom": 22.23, "magnetic_order": "none", "dimensions_of_bonding": 3, "is_polar": true, "nearest_neighbours_Å": {"Ga–Ga": 2.64, "Ca–Ga": 3.08, "Sr–Ga": 3.15}, "neighbours": {"Sr": "12 Ga at 3.15 to 3.43 Å and 4 Ca (2 at 3.86 and 2 at 3.88 Å)", "Ca": "12 Ga at 3.08 to 3.47 Å and 4 Sr (2 at 3.86 and 2 at 3.88 Å)", "Ga1": "4 Ga (1 at 2.64, 2 at 2.68 and 1 at 2.79 Å), 3 Ca (2 at 3.08 and 1 at 3.33 Å) and 3 Sr (1 at 3.31 and 2 at 3.43 Å)", "Ga2": "4 Ga (1 at 2.64, 2 at 2.68 and 1 at 2.76 Å), 3 Sr (2 at 3.15 and 1 at 3.24 Å) and 3 Ca (1 at 3.17 and 2 at 3.47 Å)"}, "lowest_mixture_of_other_formulas": [{"formula": "CaGa2", "space_group": "P6_3/mmc", "share_of_atoms": 0.5, "formation_energy_eV_per_atom": -0.601, "structure_is_from": "the Materials Project"}, {"formula": "SrGa2", "space_group": "P6/mmm", "share_of_atoms": 0.5, "formation_energy_eV_per_atom": -0.602, "structure_is_from": "the Materials Project"}], "energy_above_that_mixture_meV_per_atom": 43}, "notes_on_the_results": {"notes": ["The relaxed crystal is itself among the listed phases, one from Alexandria.", "No moments survive from a start with parallel spins.", "Its electrons could fill whole bands, but these overlap the next by at least 0.96 eV."]}, "run_times": {"relaxation_and_ground_state": ["The learned potential PET-MAD, first guess at the structure, which DFT may not use (6 atoms): 14 s on 4 vCPUs (Intel Xeon).", "r²SCAN single point, 4 runs (6 atoms): from 7 s (256 k-points, light settings) to 21 s (768 k-points) on 4 vCPUs (AMD EPYC), summing to 50 s.", "r²SCAN relaxation (6 atoms, 320 k-points, 5 steps): 18 s on 4 vCPUs (AMD EPYC).", "r²SCAN single point with band energies (6 atoms, 320 k-points, bands at 231 k-points): 22 s on 4 vCPUs (AMD EPYC).", "Together these used 6.9 vCPU-minutes."]}}